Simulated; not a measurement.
{"formula": "ScNbNi2Sn2", "space_group": "Pmn2_1", "property": "spin–orbit splittings at the band edges", "method": {"name": "r²SCAN with spin–orbit coupling", "program": "dft", "known_error": "In our tests on 11 semiconductors with no atom heavier than tellurium, r²SCAN's split-off energies were typically 5% under the measured ones (in Carrier and Wei, arXiv:cond-mat/0403409), while its gaps are usually too narrow, and its spin splittings have had only one test against measurement (Sakano et al., arXiv:1205.3005)."}, "notes": ["The bands, and so the gap, were made self-consistent with spin–orbit coupling, with no atom moved.", "Coordinates of k are in the reciprocal axes of the conventional cell.", "The remaining notes are on the crystal's structure and ground state.", "In an intermetallic compound, boride, carbide or silicide of a transition metal, the gap in r²SCAN can be too wide as well as too narrow."], "structure": {"cell": {"a": 4.254, "b": 8.539, "c": 6.029}, "sites": [["Sc", "2a", 0, 0.1223, 0], ["Nb", "2a", 0, 0.6262, 0.0139], ["Ni", "2a", 0, 0.3844, 0.2686], ["Ni", "2a", 0, 0.8628, 0.245], ["Sn", "2a", 0, 0.1248, 0.4977], ["Sn", "2a", 0, 0.6261, 0.5162]], "relaxed_in": "r²SCAN", "starting_structure": "a calculated one from the Open Quantum Materials Database"}, "values": {"r²SCAN_gap_without_the_coupling_eV": 0.41, "r²SCAN_gap_with_the_coupling_eV": 0.41, "valence_top_at": "zone-boundary point k = (0, 0.5, 0)", "conduction_bottom_at": "near k = (0.49, 0, 0)", "valence_spin_splitting_meV": 0, "valence_spin_splitting_coefficient_α_eV_Å": 0.12, "conduction_spin_splitting_meV": 6, "conduction_spin_splitting_coefficient_α_eV_Å": 0.21}, "ground_state": {"method": "r²SCAN", "program": "dft", "energy_above_hull_meV_per_atom": 0, "magnetic_order": "none"}, "notes_on_the_results": {"notes": ["Without the coupling, neither edge is a threefold level that lies clear of the other bands, so no split-off energy is given.", "Spins at the valence edge: the band's two branches lie within 1 meV of each other. Near the zone-boundary point k = (0, 0.5, 0) they part by 2αk, with a linear coefficient α of 0.12 eV Å along [1 0 0] and next to nothing across it. The spins keep mostly to one axis, along [0 1 0]. Their component along it makes up 100% of their squared length, with each direction of k weighted by its splitting squared. Rashba's pattern makes up 45% of the spins' squared length, with the same weights.", "Spins at the conduction edge: the band's two branches lie 6.5 meV apart. The edge lies 0.015 Å⁻¹ from the zone-boundary point k = (0.5, 0, 0), where time reversal makes them meet, and 2.1 meV lower than the band there. Near that point they part by 2αk, with a linear coefficient α of 0.21 eV Å along [1 0 0], 0.17 along [0 0 1], and next to nothing at right angles to both. The spins keep mostly to one axis, along [0 1 0]. Their component along it makes up 100% of their squared length, with each direction of k weighted by its splitting squared. But the spin–orbit field that splits the branches keeps less to one axis than the spins do, since they follow it more fully along some axes than along others. The field's share, which is the largest α² over the sum of α² along α's three principal axes, is 60%, and counts as the overall share. Rashba's pattern makes up 50% of the spins' squared length, with the same weights."]}, "run_times": {"this_property": ["r²SCAN+SOC single point with band energies (12 atoms, 80 k-points, with a search for the band edges over many further k-points): 48 s on 16 vCPUs (Intel Xeon)."]}}